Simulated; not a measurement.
{"formula": "La15Ge9O", "space_group": "P6_3mc", "property": "magnetic ground state among collinear orders", "method": {"name": "r²SCAN", "program": "dft", "known_error": "On metals with no moment on V to Ni or in an f shell in our tests, it told rightly whether a magnet has a net moment or is an antiferromagnet in 4 of 7, gave moments to 7 of 18 that have no magnetic order, and made weak magnets' moments several times too large. Its competing phases and elements may have used any of our builds. Put on one zero, their energies agreed within 0.13 meV per atom in nine of ten, but about one magnetic run in fifty ended in another state."}, "notes": ["The moments are spins alone, and a site's is that within a sphere whose radius is about 0.4 of its atom's shortest bond.", "A label such as La1 counts that element's sites, in the structure's order.", "The polarisation is averaged over about 0.1 eV."], "caution": "Some of these results are doubtful; see the notes after them.", "values": {"magnetic_order": "ferromagnetic", "kind_of_order_is_decided_in_this_method": false, "net_moment_μB_per_formula_unit": 2.71, "magnetisation_T": 0.043, "site_moments_μB": {"La1": 0.06, "La2": 0.04, "La3": 0.05, "La4": 0.11, "Ge3": -0.03}, "spin_polarisation_at_fermi_level_percent": 20, "list_of_orders": [{"order": "parallel spins", "energy_meV_per_magnetic_atom": 0}, {"order": "no moments", "energy_meV_per_magnetic_atom": 4.7}]}, "structure": {"cell": {"a": 15.453, "c": 7.052}, "sites": [["La", "6c", 0.0818, 0.9182, 0], ["La", "6c", 0.2542, 0.7458, 0.4214], ["La", "6c", 0.4123, 0.5877, 0.9721], ["La", "12d", 0.0195, 0.3445, 0.7128], ["Ge", "6c", 0.1327, 0.8673, 0.4392], ["Ge", "6c", 0.2, 0.8, 0.0002], ["Ge", "6c", 0.467, 0.533, 0.4443], ["O", "2b", "1/3", "2/3", 0.204]], "relaxed_in": "r²SCAN", "starting_structure": "a calculated one from the Materials Project"}, "ground_state": {"method": "r²SCAN", "program": "dft", "energy_above_hull_meV_per_atom": 33}, "notes_on_the_results": {"notes": ["By their coarse meshes of k-points, the list's energies can be several meV off.", "The magnetic order is undecided, since a rougher run with opposed spins, which are slight within the atomic spheres, ended near or below parallel spins and wasn't followed up. The values are for the lowest of the other states. DFT often gives a metal weak moments that the real one lacks, so this one's may not be real.", "No state is clearly lower than this one, of those found from nine collinear starts. The list's distances and energies, per magnetic atom, are from rougher runs with fewer k-points, on the structure relaxed from parallel spins. With the full k-points, and relaxed only where that promised a gain, the best other state lies 4.3 meV per magnetic atom higher. One rougher run, whose opposed spins are slight within the atomic spheres, ended 1.3 meV per magnetic atom above parallel spins, and isn't counted among the other states. So parallel spins may lead by less or not at all. The atoms that count as magnetic here are 3/5 of the La."]}}